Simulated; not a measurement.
{"formula": "Tl2Ag2HfSe4", "space_group": "C2/m", "property": "orbital make-up of the electronic states", "method": {"name": "r²SCAN+rVV10, with Löwdin's projections of the states", "program": "our DFT code", "known_error": "In our tests on 61 crystals, our DFT code and VASP agreed within 0.05 eV on a centre and 1 point on a share nine times in ten, but another choice of orbitals often changes a share by 10 to 60% of itself, and typically moves a centre by 0.1 eV, or by 0.3 for an early metal's d and 0.7 for a metal's p."}, "notes": ["Our DFT code projects the states on free atoms' orbitals, made orthogonal by Löwdin's method, and our own script averages over energy, so counts and shares are approximate.", "A shell's centre is the mean energy of the middle 80% of its filled states, over all its element's atoms, and its marks are the means around their 10% and 90% points. Its count includes its share of the bonds, so a formally empty shell has one too.", "Energies are from the valence-band top, and states are counted down to −12 eV, or −17 for Tl 6s, Tl 6p, Hf 5d and Se 4p. A shell may have gaps between its marks, so its centre is a mean and needn't be a level. Weight in a distant band can pull a mark far out, and the centre too.", "The shares of the highest filled and the lowest empty state are means over any states that are degenerate with them. Those within 0.3 eV can differ, since a flatter band nearby can outweigh that state.", "The rest of the states lies in shells that aren't named, such as most elements' outer s, or in no orbital, as between the atoms. Most metals' empty p shells aren't projected on, so their neighbours' counts and shares take in part of that weight.", "These states are calculated without spin–orbit coupling, which would split Hf 5d, Se 4p and Tl 6p.", "The remaining notes are on the crystal's structure and ground state.", "r²SCAN+rVV10 puts Cu's and Ag's filled d levels too high, so such a compound's gap is typically 0.6 to 1.1 eV too narrow, and can close."], "values": {"filled_shells": {"Tl 6s": {"electrons_per_atom": 1.9, "centre_eV": -4.97, "lower_mark_eV": -6.6, "upper_mark_eV": -1.7}, "Tl 6p": {"electrons_per_atom": 1.0, "centre_eV": null, "lower_mark_eV": null, "upper_mark_eV": -1.2}, "Ag 4d": {"electrons_per_atom": 9.8, "centre_eV": -4.21, "lower_mark_eV": -5.2, "upper_mark_eV": -2.3}, "Hf 5d": {"electrons_per_atom": 2.6, "centre_eV": null, "lower_mark_eV": null, "upper_mark_eV": -1.5}, "Se 4p": {"electrons_per_atom": 4.6, "centre_eV": -2.85, "lower_mark_eV": -5.4, "upper_mark_eV": -0.8}}, "shares_within_0.3_eV_of_the_valence_band_top_percent": {"Se 4p": 76, "Ag 4d": 13, "Tl 6s": 4, "Hf 5d": 3, "Tl 6p": 2, "the rest": 2}, "shares_within_0.3_eV_of_the_conduction_band_bottom_percent": {"Hf 5d": 70, "Se 4p": 11, "Tl 6p": 4, "Ag 4d": 1, "the rest": 13}, "shares_of_the_highest_filled_state_percent": {"Se 4p": 68, "Tl 6s": 19, "Ag 4d": 10, "Tl 6p": 1, "the rest": 2}, "shares_of_the_lowest_empty_state_percent": {"Hf 5d": 44, "Tl 6p": 17, "Se 4p": 10, "Ag 4d": 1, "the rest": 28}}, "structure": {"cell": {"a": 15.332, "b": 3.984, "c": 7.837, "beta": 111.56}, "sites": [["Tl", "4i", 0.1404, 0, 0.5806], ["Ag", "4i", 0.319, 0, 0.0352], ["Hf", "2a", 0, 0, 0], ["Se", "4i", 0.1876, 0, 0.2025], ["Se", "4i", 0.4963, 0, 0.2341]], "relaxed_in": "r²SCAN+rVV10", "starting_structure": "a calculated one from the Alexandria database"}, "ground_state": {"method": "r²SCAN+rVV10", "program": "our DFT code", "energy_above_hull_meV_per_atom": 22, "magnetic_order": "none"}, "notes_on_the_results": {"notes": ["Part of Tl 6p lies far down, among the s bands, which pull its lower mark down to −13.2 eV, and can pull its centre too, which comes out at −4.73 eV, so neither is given as a value.", "Part of Hf 5d lies far down, among the s bands, which pull its lower mark down to −10.6 eV, and can pull its centre too, which comes out at −3.68 eV, so neither is given as a value."]}, "run_times": {"this_property": ["Our DFT code, r²SCAN+rVV10 single point with density of states (9 atoms, 256 k-points, 1,800-point k-mesh for the density of states): 35 s on 16 vCPUs (AMD EPYC)."]}}